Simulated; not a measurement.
{"formula": "Ba2H3Br", "space_group": "P-3m1", "property": "Bader charges", "method": {"name": "r²SCAN, with Bader's analysis of the density", "program": "our DFT code", "known_error": "In our tests on over 100 crystals, our DFT code's and VASP's mean charges of an element differed by 0.01 e in the median, and by about 0.3 e at most, in perchlorates, where our DFT code's match a calculation with all the electrons."}, "notes": ["A Bader charge is not an oxidation state: in a salt it's usually smaller, and in an alloy it also counts how the atoms share the space.", "Our own script averages the atoms' charges, and gives any maximum of the density on a bond between two like atoms of a non-metal or metalloid to those atoms.", "The remaining notes are on the crystal's structure and ground state.", "The gap in r²SCAN is typically 20 to 30% too narrow, by our tests."], "values": {"mean_charges_e": {"Ba": 1.46, "H": -0.7, "Br": -0.81}, "mean_basin_volumes_Å3": {"Ba": 26.9, "H": 12.5, "Br": 40.1}}, "structure": {"cell": {"a": 4.457, "c": 7.623}, "sites": [["Ba", "2d", "1/3", "2/3", 0.1967], ["H", "1a", 0, 0, 0], ["H", "2d", "1/3", "2/3", 0.8481], ["Br", "1b", 0, 0, 0.5]], "relaxed_in": "r²SCAN", "starting_structure": "a measured one from the Crystallography Open Database"}, "ground_state": {"method": "r²SCAN", "program": "our DFT code", "energy_above_hull_meV_per_atom": 0, "magnetic_order": "none"}, "run_times": {"this_property": ["Our DFT code, r²SCAN single point with Bader charges (6 atoms, 375 k-points): 5 s on 4 vCPUs (AMD EPYC)."]}}